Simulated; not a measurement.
{"formula": "TaMnRuIr", "space_group": "F-43m", "property": "optical response and colour of a metal", "method": {"name": "r²SCAN", "program": "dft", "known_error": "In our tests on 21 metals, its reflectance near 633 nm missed the measured one by 4 percentage points in the median, but by 19 to 28 in copper, TiN and AuAl₂, and in an earlier test by 38 in VN."}, "notes": ["The spectrum is that of independent particles, without local fields or spin–orbit coupling. The free electrons' damping isn't calculated, but taken as 0.1 eV. The transitions between bands are smeared by 0.1 eV, and their lifetimes, which would smooth peaks and dips, are left out.", "A reflectance is a flat surface's at normal incidence, and the colour is that of its mirror reflection in daylight. They and ε are means over polarisations. The film is free-standing and has that mean ε, and the sunlight is AM1.5G. The sphere is far smaller than the wavelength, and a value for a range is a mean over photon energy. The dip is the lowest clear local minimum from 390 to 750 nm, and its place is only rough.", "These are the figures of the magnetic order that is given, and can change much with that order. The plasma energy and colour can be far off if the moments are false.", "The lowest plasmon is taken as the first energy at which ε₁ rises through zero with an ε₂ under 2, or under 5 if that zero is sharp. The strongest peak of energy loss can lie far higher. Over 8 eV ε₁ often grazes zero, so the plasmon can be many eV wide, and another zero could have counted. Its energy hasn't been tested against measurement.", "The remaining notes are on the crystal's structure and ground state.", "r²SCAN can give a metal moments that are too large, or that the real one lacks, and can choose the wrong order."], "values": {"unscreened_plasma_energy_of_free_electrons_eV": 3.0, "lowest_plasmon_eV": 16.14, "interband_onset_eV": null, "reflectance_percent": {"450 nm": 57, "550 nm": 54, "633 nm": 49, "650 nm": 48}, "permittivity_at_633_nm": {"ε1": 20, "ε2": 18}, "dip_in_reflectance": {"wavelength_nm": 690, "reflectance_percent": 47}, "interband_ε2": {"0.5 eV": 43, "0.75 eV": 33, "1 eV": 31, "1.25 eV": 30, "1.5 eV": 23, "2 eV": 19, "3 eV": 27, "5 eV": 12}, "colour_CIELAB": {"L*": 78, "a*": -3, "b*": -3, "C*": 4}, "sunlight_absorbed_by_an_opaque_piece_percent": 46, "daylight_through_a_10_nm_film_percent": 15, "absorption_of_a_small_sphere_in_water_um2_per_um3": {"400 to 700 nm": 6.8, "700 to 1350 nm": 4.0}, "mean_interband_ε2_from_800_to_2500_nm": 31}, "structure": {"cell": {"a": 6.214}, "sites": [["Ta", "4a", 0, 0, 0], ["Mn", "4b", 0.5, 0.5, 0.5], ["Ru", "4c", 0.25, 0.25, 0.25], ["Ir", "4d", 0.75, 0.75, 0.75]], "relaxed_in": "r²SCAN", "starting_structure": "a calculated one from the Alexandria database"}, "ground_state": {"method": "r²SCAN", "program": "dft", "energy_above_hull_meV_per_atom": 0, "magnetic_order": "ferromagnetic"}, "notes_on_the_results": {"notes": ["The mean ε₁ first rises through zero at 0.38 eV, but with an ε₂ of 55 that is too damped to count as a plasmon. The lowest zero that is sharp, or has little loss, is the plasmon at 16.14 eV.", "Up to 8 eV, the mean ε₂ of the transitions between bands has local peaks of 43 at 0.5 eV and 32 at 2.5 eV. It is already over 1 at 0.3 eV, the lowest energy that is looked at, so no onset is given. A clear window, in which it stays under 1 just above the plasmon, is looked for only where the plasmon lies under 5 eV.", "Between 0.5 and 5 eV, a small sphere of it in water absorbs with its most prominent peak at 1.68 eV, where its cross-section for each volume is 5.5 μm² per μm³ and ε is 13 + 19i. By 5 eV that cross-section has risen further, to 43. The sphere's plasmon needs ε₁ near −3.5 and a small ε₂."]}, "run_times": {"this_property": ["r²SCAN single point with independent-particle optics (4 atoms, 15×15×15 k-mesh, 73 bands, k·p interpolation between the k-points, spin-polarised): 89 s on 4 vCPUs (AMD EPYC)."]}}